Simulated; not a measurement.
{"formula": "Y2VPt9", "space_group": "P4/mmm", "property": "relaxed structure and formation energy", "method": {"name": "r²SCAN", "program": "our DFT code", "known_error": "On magnetic metals in our tests, it missed measured formation enthalpies by 0.08 eV per atom and volumes by 2% on average. Its competing phases and elements may have used any of our builds. Put on one zero, their energies agreed within 0.13 meV per atom in nine of ten, but about one magnetic run in fifty ended in another state."}, "notes": ["A learned potential took the relaxation's first steps, and DFT finished it. No distortion of lower symmetry was looked for, except any that an order of spins or orbitals brings, so the crystal may be unstable against one.", "The values with spin–orbit coupling rest on a further run, with no atom moved and the spins started along c. All the others leave it out. In our tests on six compounds, our DFT code and VASP differed by 0.01 eV per atom on average in the coupling's effect on the formation energy.", "The hull is built from a list of measured and predicted phases of these elements, in the same method. Most of those were relaxed by a learned potential and then loosely by DFT, which in a few left the potential's cell as it was.", "In our tests the cohesive energies of 22 transition metals missed by 0.4 eV per atom on average, and a compound carries its elements' errors in proportion.", "The states at the Fermi level are averaged over about 0.1 eV.", "A label such as Pt1 counts that element's sites, in the structure's order.", "The formation energy is relative to hcp Y (ferromagnetic in r²SCAN, unlike the real metal; the moments lower that metal by about 40 meV per Y atom), bcc V and fcc Pt.", "Our list of phases has no other structure of this formula, so none was compared.", "r²SCAN can give a metal moments that are too large, or that the real one lacks, and can choose the wrong order."], "structure": {"cell": {"a": 4.026, "c": 12.123}, "sites": [["Y", "2g", 0, 0, 0.3295], ["V", "1a", 0, 0, 0], ["Pt", "1c", 0.5, 0.5, 0], ["Pt", "2e", 0, 0.5, 0.5], ["Pt", "2h", 0.5, 0.5, 0.3261], ["Pt", "4i", 0, 0.5, 0.1519]], "relaxed_in": "r²SCAN", "before_relaxation": {"source": "a calculated one from the Alexandria database", "space_group": "P4/mmm", "cell": {"a": 4.057, "c": 12.19}, "sites": [["Y", "2g", 0, 0, 0.3303], ["V", "1a", 0, 0, 0], ["Pt", "1c", 0.5, 0.5, 0], ["Pt", "2e", 0, 0.5, 0.5], ["Pt", "2h", 0.5, 0.5, 0.3258], ["Pt", "4i", 0, 0.5, 0.1509]]}}, "values": {"formation_energy_eV_per_atom": -0.867, "energy_above_hull_meV_per_atom": 12, "cohesive_energy_eV_per_atom": 6.2, "band_gap_eV": 0.0, "states_at_fermi_level_per_eV_per_atom": 0.66, "unenhanced_sommerfeld_coefficient_mJ_per_K2_per_mol_of_atoms": 1.57, "density_g_per_cm3": 16.77, "volume_Å3_per_atom": 16.38, "magnetic_order": "antiferromagnetic", "kind_of_order_is_decided_in_this_method": true, "net_moment_μB_per_formula_unit": 0.0, "formation_energy_with_spin_orbit_eV_per_atom": -0.833, "band_gap_with_spin_orbit_eV": 0.0, "states_at_fermi_level_with_spin_orbit_per_eV_per_atom": 0.68, "dimensions_of_bonding": 3, "is_polar": false, "nearest_neighbours_Å": {"Pt–Pt": 2.73, "V–Pt": 2.73, "Y–Pt": 2.85}, "neighbours": {"Y": "12 Pt (4 at 2.85, 4 at 2.88 and 4 at 2.95 Å) [cuboctahedron]", "V": "12 Pt (8 at 2.73 and 4 at 2.85 Å) [cuboctahedron]", "Pt1": "8 Pt at 2.73 Å and 4 V at 2.85 Å [cuboctahedron]", "Pt2": "8 Pt (4 at 2.85 and 4 at 2.92 Å) and 4 Y at 2.88 Å [cuboctahedron]", "Pt3": "4 Y at 2.85 Å and 8 Pt at 2.92 Å [cuboctahedron]", "Pt4": "2 V at 2.73 Å, 8 Pt (2 at 2.73, 4 at 2.85 and 2 at 2.92 Å) and 2 Y at 2.95 Å [cuboctahedron]"}, "shortest_distances_of_other_pairs_Å": {"Y–V": 3.99}, "lowest_mixture_of_other_formulas": [{"formula": "YPt3", "space_group": "Pm-3m", "share_of_atoms": 0.667, "formation_energy_eV_per_atom": -1.057, "structure_is_from": "the Materials Project"}, {"formula": "VPt3", "space_group": "Pm-3m", "share_of_atoms": 0.333, "formation_energy_eV_per_atom": -0.524, "structure_is_from": "the Materials Project"}], "energy_above_that_mixture_meV_per_atom": 12}, "run_times": {"relaxation_and_ground_state": ["The learned potential PET-OMat, first guess at the structure, which DFT may not use (12 atoms): 9 s on 4 vCPUs (Intel Xeon).", "Our DFT code, r²SCAN single point, 4 runs (12 atoms): from 13 s (144 k-points, light settings) to 23 s (196 k-points, spin-polarised, light settings) on 4 vCPUs (Intel Xeon), summing to 75 s.", "Our DFT code, r²SCAN single point, 9 runs (spin-polarised): from 14 s to 69 s (both of those: 24 atoms, 72 k-points, light settings) on 16 vCPUs, summing to 5.4 min.", "Our DFT code, r²SCAN relaxation (12 atoms, 243 k-points, spin-polarised, 5 steps): 14 s on 16 vCPUs (AMD EPYC).", "Our DFT code, r²SCAN single point with band energies (24 atoms, 242 k-points, bands at 70 k-points, spin-polarised): 48 s on 16 vCPUs (AMD EPYC).", "Our DFT code, r²SCAN single point with density of states (24 atoms, 50 k-points, 400-point k-mesh for the density of states, spin-polarised): 25 s on 16 vCPUs (AMD EPYC).", "Our DFT code, r²SCAN+SOC single point with density of states (24 atoms, 50 k-points, 400-point k-mesh for the density of states): 5.3 min on 16 vCPUs (Intel Xeon).", "Together these used 3.3 vCPU-hours."]}}